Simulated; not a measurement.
{"formula": "Y3GeC", "space_group": "Pnma", "property": "electric field gradients and quadrupole couplings", "method": {"name": "r²SCAN", "program": "dft", "known_error": "In our tests on 74 crystals, none a known magnet or with a U, 83 quadrupole couplings lay typically 10% from the measured ones, but small ones can be far off, and in four salts with nearly degenerate d orbitals Fe's Mössbauer splittings were mostly 1.6 to 3 times too large."}, "notes": ["The gradients are for atoms at rest. Vzz is the tensor's principal value of largest size. A coupling is the size of eQVzz/h, for the isotope's tabulated quadrupole moment Q (Stone, IAEA, INDC(NDS)-0833, 2021). A site's number counts its element's sites in the structure's order.", "The gradients are those of the magnetic state, whose order, uneven filling of the orbitals or slight distortion can give a site a gradient or an asymmetry that the structure's symmetry forbids. Where it makes a site's atoms differ, the largest is given. An NQR line leaves out the hyperfine field of that order, which would split it."], "caution": "Some of these results are doubtful; see the notes after them.", "structure": {"cell": {"a": 7.134, "b": 9.623, "c": 6.514}, "sites": [["Y", "4c", 0.0303, 0.25, 0.0945], ["Y", "8d", 0.1931, 0.0456, 0.6886], ["Ge", "4c", 0.4203, 0.25, 0.9635], ["C", "4a", 0, 0, 0]], "relaxed_in": "r²SCAN", "starting_structure": "a guess, made by putting other elements into another crystal's structure, and relaxing or resizing it with learned potentials"}, "values": {"sites": {"Y1": {"Vzz_1e21_V_per_m2": -16.9, "asymmetry": 0.51}, "Y2": {"Vzz_1e21_V_per_m2": -14.2, "asymmetry": 0.07}, "Ge": {"Vzz_1e21_V_per_m2": 2.67, "asymmetry": 0.92, "Vzz_axis": "towards a neighbouring Y", "isotope": "73Ge", "quadrupole_coupling_size_MHz": 12.7, "highest_NQR_line_MHz": 1.96}, "C": {"Vzz_1e21_V_per_m2": 0.54, "asymmetry": 1.0}}}, "ground_state": {"method": "r²SCAN", "program": "dft", "energy_above_hull_meV_per_atom": 14, "magnetic_order": "ferromagnetic"}, "notes_on_the_results": {"notes": ["By Löwdin's projections, Ge's p orbital along the axis of Vzz holds 1.12 electrons, and the two across it 1.14 each on average. These counts move charge from anions to cations, so they compare only between sites with like neighbours, and to about 0.03 electron. In our tests an imbalance of under 0.2 electron followed the gradient poorly.", "At Y1, Y2 and C, a coarser mesh of k-points may change the gradient by up to a quarter, or by 0.04 × 10²¹ V/m² where it is small.", "Where the asymmetry is near 1, Vzz's sign and axis say little.", "The remaining notes are on the crystal's structure and ground state.", "Learned potentials relaxed some other structures of this formula and put them higher, and DFT didn't calculate them, so one may still be lower.", "DFT often gives a metal weak moments that the real one lacks, so this one's may not be real."]}, "run_times": {"this_property": ["r²SCAN single point with electric field gradients, 2 runs (20 atoms, spin-polarised): 51 s (200 k-points) and 93 s (420 k-points) on 16 vCPUs (AMD EPYC).", "r²SCAN single point (20 atoms, 200 k-points, spin-polarised): 64 s on 16 vCPUs (AMD EPYC).", "Together these used 55 vCPU-minutes."]}}